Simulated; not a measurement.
{"formula": "ScZr4Zn", "space_group": "P4/mmm", "property": "optical response and colour of a metal", "method": {"name": "r²SCAN", "program": "dft", "known_error": "In our tests on 21 metals, its reflectance near 633 nm missed the measured one by 4 percentage points in the median, but by 19 to 28 in copper, TiN and AuAl₂, and in an earlier test by 38 in VN."}, "notes": ["The spectrum is that of independent particles, without local fields or spin–orbit coupling. The free electrons' damping isn't calculated, but taken as 0.1 eV. The transitions between bands are smeared by 0.1 eV, and their lifetimes, which would smooth peaks and dips, are left out.", "A reflectance is a flat surface's at normal incidence, and the colour is that of its mirror reflection in daylight. They and ε are means over polarisations. The film is free-standing and has that mean ε, and the sunlight is AM1.5G. The sphere is far smaller than the wavelength, and a value for a range is a mean over photon energy.", "These are the figures of the magnetic order that is given, and can change much with that order. The plasma energy and colour can be far off if the moments are false.", "The lowest plasmon is taken as the first energy at which ε₁ rises through zero with an ε₂ under 2, or under 5 if that zero is sharp. The strongest peak of energy loss can lie far higher. Over 8 eV ε₁ often grazes zero, so the plasmon can be many eV wide, and another zero could have counted. Its energy hasn't been tested against measurement."], "caution": "The crystal's structure or ground state is in some doubt; see the notes after the results.", "values": {"unscreened_plasma_energy_of_free_electrons_eV": 3.32, "least_unscreened_plasma_energy_over_polarisations_eV": 2.54, "polarisation_of_plasmon_and_onset": "across c", "lowest_plasmon_eV": 15.38, "interband_onset_eV": null, "reflectance_percent": {"450 nm": 51, "550 nm": 56, "633 nm": 56, "650 nm": 56}, "permittivity_at_633_nm": {"ε1": -1.3, "ε2": 22}, "interband_ε2": {"0.5 eV": 81, "0.75 eV": 45, "1 eV": 34, "1.25 eV": 27, "1.5 eV": 26, "2 eV": 22, "3 eV": 15, "5 eV": 7.5}, "plasmonic_quality_−ε1/ε2_at_633_nm": 0.06, "colour_CIELAB": {"L*": 79, "a*": 1, "b*": 4, "C*": 4}, "sunlight_absorbed_by_an_opaque_piece_percent": 41, "daylight_through_a_10_nm_film_percent": 24, "width_of_hyperbolic_range_eV": 0.0, "absorption_of_a_small_sphere_in_water_um2_per_um3": {"400 to 700 nm": 15, "700 to 1350 nm": 5.3}, "mean_interband_ε2_from_800_to_2500_nm": 38}, "structure": {"cell": {"a": 3.248, "c": 12.559}, "sites": [["Sc", "1a", 0, 0, 0], ["Zr", "2g", 0, 0, 0.3586], ["Zr", "2h", 0.5, 0.5, 0.1852], ["Zn", "1d", 0.5, 0.5, 0.5]], "relaxed_in": "r²SCAN", "starting_structure": "a calculated one from the Alexandria database"}, "ground_state": {"method": "r²SCAN", "program": "dft", "energy_above_hull_meV_per_atom": 72, "magnetic_order": "antiferromagnetic", "kind_of_order_is_decided_in_this_method": false}, "notes_on_the_results": {"notes": ["The free electrons' plasma energy is 3.32 eV (3.6 across c and 2.5 along c). The plasmon is given for light polarised across c, where the crystal conducts best. That polarisation's ε₁ first rises through zero at 7.47 eV, but with an ε₂ of 4.0 that is too damped to count as a plasmon. With such a loss a zero counts only if its width is under a fifth of its energy, and this one's width is more than that energy. The lowest zero that is sharp, or has little loss, is the plasmon at 15.38 eV.", "Up to 8 eV, the mean ε₂ of the transitions between bands has a local peak of 5.0 at 7.8 eV. For light polarised across c, the ε₂ of the transitions between bands is already over 1 at 0.3 eV, the lowest energy that is looked at, so no onset is given. A clear window, in which it stays under 1 just above the plasmon, is looked for only where the plasmon lies under 5 eV.", "At 633 nm, by axis, ε is −2.2 + 21i across c and 0.30 + 23i along c.", "The absorption of a small sphere of it in water has no strong, clear peak between 0.5 and 5 eV, but rises to 70 μm² per μm³ by 5 eV. The sphere's plasmon needs ε₁ near −3.5 and a small ε₂.", "From 1.84 eV to 1.97 eV, ε₁ is negative for one polarisation and positive for another, and that is the widest of several such stretches. But to count as hyperbolic it has to be larger in size than ε₂ in both, and no such range is 0.05 eV wide. Within that stretch it comes nearest at 1.92 eV, where ε is −2.2 + 21i across c and 0.50 + 23i along c.", "The remaining notes are on the crystal's structure and ground state.", "The magnetic order is undecided, since the lowest states are too close to rank with confidence. DFT often gives a metal weak moments that the real one lacks, so this one's may not be real."]}, "run_times": {"this_property": ["r²SCAN single point with independent-particle optics (6 atoms, 676 k-points, 338-point k-mesh for the optics, 101 bands, k·p interpolation between the k-points, spin-polarised): 3.5 min on 4 vCPUs (AMD EPYC)."]}}